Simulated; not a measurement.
{"subject": "A step of wet etching: the Ge–Ge bond of GeH₂(GeH₃)–GeH₃, attacked in water by HF₂⁻, with 3 further water molecules", "context": "The cluster is a free molecule that stands for one site of germanium, with no lattice to hold it. The etchant is met in buffered and dilute HF. Clusters and etchants are crossed systematically, so this needn't be a workable etch, and one step's rate isn't a film's etch rate.", "cluster_smiles": "[GeH3][GeH2:1][GeH3:2]", "etchant_smiles": "[F-:3].F", "numbered_atoms": "1 is the centre, 2 leaves it, and 3 or an atom like it attacks. Protons on N, O, S and halogens are free to move, so the names are of the starting forms.", "total_charge": -1, "method": {"search": "A learned potential (OrbMol-v2), with a correction for the solvent that we fitted to DFT, searched at random for the complexes, intermediates and saddles, with protons passing directly or by way of the other molecules. It kept only paths on which the named etchant breaks the named bond, though a water may bind the centre too, and which leave the cluster's other bonds whole. So an attack by another of the molecules, on another bond or on a capping group may be faster. Most of that search ran on a quicker network that we taught to copy the potential, which then refined the lowest. All structures are closed shells, so no path by way of radicals, or of the solid's own electrons and holes, was searched.", "structures_and_vibrations": "B3LYP-D4 in PySCF, in a C-PCM continuum of water with SMD's radii (but at least 2 Å for metals), then converged the lowest candidates, followed each saddle downhill to both its ends by relaxations in short steps, and gave the vibrations, by differences of its forces. Its basis is def2-SVP on H to F, and def2-TZVP on heavier atoms without the main groups' f functions, with diffuse functions on N, chalcogens and halogens. Every structure, vibration and energy here is from DFT or beyond. ", "energies": "Final energies are single points by PySCF, in the def2-TZVPD basis with density fitting, in SMD's continuum of water at 25 °C, with SMD18's radii for Br and I and at least 2 Å for each metal. Elements past Kr have def2's scalar-relativistic core potentials, and there is no other relativity, no spin–orbit coupling and no counterpoise correction. The second continuum is C-PCM, with 1.2 times the van der Waals radii (1.32 Å for H, and at least 2.4 Å for metals) and no surface tensions. The values in a vacuum are on the same structures. There most ions with two or more negative charges don't bind their last electrons, which only the basis holds in. CCSD(T) is a composite estimate of its basis limit in a vacuum, with ωB97M-V's solvation energy added: Hartree–Fock in quadruple zeta, MP2's correlation extrapolated from triple and quadruple zeta (both by PySCF), and Psi4's DLPNO-CCSD(T) less its local MP2 in triple zeta, with its normal cut-offs, but for a tight one on pairs and looser ones on triples. The bases are jun-cc-pV(n+d)Z for H, B to F and Al to Cl, cc-pwCVnZ for the d block, and aug-cc-pwCVnZ less its highest diffuse shell for the heavier p block, with core potentials from Cu on. The d block's outer cores and the heavier p block's d shells are correlated, and other cores are frozen. On 14 small reactions of ours, the local approximation was 0.014 eV (0.6% of their mean size) from canonical CCSD(T) on average, and at most 0.04 eV (3%), and bound every complex a little too weakly.", "charges_and_bond_orders": "Charges, Wiberg's bond orders (both in intrinsic atomic orbitals) and frontier levels are ωB97M-V's in SMD. Atoms are numbered by their lines in that point's own structure, and angles are in degrees.", "free_energies": "A free energy adds to each method's energy the zero-point and thermal terms of a rigid rotor and harmonic oscillator, with Grimme's free-rotor entropy for soft modes, at 1 mol/L. Each state is the lowest arrangement that was found for it, with no symmetry number or entropy of conformers, so values are for one bond. Changes of conformer and of hydrogen bonds, the moves of protons away from an intermediate's centre or within the reactants' and products' complexes, and a metal's uptake of water are all taken to be fast.", "barriers_and_rates": "The barrier is the largest rise in free energy along the path, from the separate reactants, their complex, or any intermediate that is reached before that rise's top. B3LYP-D4, with estimated thermal terms, judges which minima off the path are so reached. But where such a minimum seemed deep enough to raise the barrier, and its way in lay within about 30 kJ/mol of that top, ωB97M-V at 25 °C settles it for all methods. Every method's barrier is along the path that is lowest by ωB97M-V, which needn't be its own lowest. Rates are Eyring's, with no tunnelling or recrossing. The continuum is that of pure water at 25 °C at every temperature, which is a rough stand-in for a hot or concentrated bath, and its own entropy is counted in the energy. Bringing molecules together costs a gas's entropy here, so a barrier from the separate reactants probably grows too fast with temperature, by roughly 15 kJ/mol in 100 K, and these rates give no reliable activation energy."}, "known_errors": "These calculations missed their check against measurements, in every method. On 31 measured rates of molecules in water, ωB97M-V's barriers are 13 kJ/mol (17%) off on average, which is over a hundredfold in rate. It orders 49 of 53 clearly different pairs of molecules' rates rightly, but its differences are about as far off as the measured ones are large. Against 19 etch rates of Si, Ge and their compounds, each taken as one site's barrier, it's 27 kJ/mol (30%) off, and orders only 16 of 21 clear pairs rightly, so it doesn't predict selectivities. Its 22 activation energies are 30 kJ/mol (51%) too low on average. No molecule tested an oxidation, fluoride's attack on Si, or any bond of Si or Ge but Si–O, and nothing tested HfO₂, ZrO₂, a low-k film or any III–V compound but AlN. For bonds of Ge, ωB97M-V rightly makes SiGe slower than Si in TMAH, but with a barrier 40 kJ/mol (46%) too high. That of Ge in H₂O₂ is 57 (83%) too high, which wrongly makes it slower than Si there, though it really etches far faster. In our own tests, three new searches in place of the one, with an earlier and less thorough way of following them up, moved 102 barriers by 4 kJ/mol (6%) on average, 13 of them by over 10, and by at most 26. Converging and vibrating the structures again in a triple-zeta basis on every atom moved 21 smaller cases' barriers by 1.2 kJ/mol (1.4%) on average, and by at most 4. The forces leave out the grid's response. Adding it, on a finer grid, moved 34 structures' free energies by 0.3 kJ/mol on average (0.4% of a typical barrier), and by at most 3.", "separate_reactants": {"about": "The zero of every level is the cluster alone at 1 mol/L, and the etchant together with its waters at 1 mol/L, each in the continuum. The etchant's waters are arranged as in a further search, for forms with fewer hydrogen bonds, whose softer vibrations lower the free energy. ", "cluster": {"centre": "Ge2", "centre's_charge": 0.15, "centre's_neighbours": [{"atoms": "Ge2–Ge3", "group": "GeH₃, which leaves", "length_ang": 2.437, "bond_order": 0.99, "charge": 0.28}, {"atoms": "Ge2–Ge1", "group": "GeH₃", "length_ang": 2.437, "bond_order": 0.99, "charge": 0.28, "angle_from_the_leaving_atom": 111}, {"atoms": "Ge2–H7", "group": "H", "length_ang": 1.546, "bond_order": 0.97, "charge": -0.08, "angle_from_the_leaving_atom": 110}, {"atoms": "Ge2–H8", "group": "H", "length_ang": 1.546, "bond_order": 0.97, "charge": -0.08, "angle_from_the_leaving_atom": 110}], "highest_filled_eV": -9.348, "lowest_empty_eV": 1.337}, "etchant_with_its_waters": {"molecules": "HF₂⁻ + 3 H₂O", "highest_filled_eV": -11.33, "imaginary_modes_counted_as_real_per_cm": ["52i"]}}, "mechanism": "direct: no adduct of the new group was found to lie on the path", "lowest_path_found": [{"point": "the reactants' complex", "molecules": "Ge₃H₈ + HF₂⁻ + 3 H₂O", "free_energy_at_25_C_kJ_per_mol": {"ωB97M-V": 38.6, "PBE0-D3(BJ)": 34.9, "r²SCAN-D4": 34.9, "LC-ωPBE-D3(BJ)": 38.0, "CCSD(T)": 43.7, "ωB97M-V in C-PCM": 45.8}, "energy_without_thermal_terms_by_ωB97M-V_kJ_per_mol": -25.1, "centre": "Ge2", "centre's_charge": 0.14, "centre's_neighbours": [{"atoms": "Ge2–Ge3", "group": "GeH₃, which leaves", "length_ang": 2.435, "bond_order": 1.0, "charge": 0.28}, {"atoms": "Ge2–Ge1", "group": "GeH₃", "length_ang": 2.436, "bond_order": 0.99, "charge": 0.27, "angle_from_the_leaving_atom": 111}, {"atoms": "Ge2–H12", "group": "H", "length_ang": 1.546, "bond_order": 0.97, "charge": -0.07, "angle_from_the_leaving_atom": 109}, {"atoms": "Ge2–H13", "group": "H", "length_ang": 1.545, "bond_order": 0.96, "charge": -0.08, "angle_from_the_leaving_atom": 110}], "imaginary_modes_counted_as_real_per_cm": ["31i"]}, {"point": "saddle 1", "what": "Between the two ends of its descents, Ge2–F4 forms, Ge2–Ge3 breaks and H17 moves from F5 to Ge3.", "unstable_mode_per_cm": "93i", "that_mode_mostly_changes": ["Ge2–Ge3", "Ge3–H17", "Ge2–F4"], "free_energy_at_25_C_kJ_per_mol": {"ωB97M-V": 155.6, "PBE0-D3(BJ)": 158.7, "r²SCAN-D4": 151.8, "LC-ωPBE-D3(BJ)": 172.6, "CCSD(T)": 170.3, "ωB97M-V in C-PCM": 160.4}, "energy_without_thermal_terms_by_ωB97M-V_kJ_per_mol": 99.7, "centre": "Ge2", "centre's_charge": 0.52, "centre's_neighbours": [{"atoms": "Ge2–Ge3", "group": "GeH₃, which leaves", "length_ang": 2.887, "bond_order": 0.49, "charge": -0.16}, {"atoms": "Ge2–Ge1", "group": "GeH₃", "length_ang": 2.431, "bond_order": 0.97, "charge": 0.27, "angle_from_the_leaving_atom": 91}, {"atoms": "Ge2–F4", "group": "F", "length_ang": 1.986, "bond_order": 0.35, "charge": -0.67, "hydrogen_bonds_accepted": 1, "angle_from_the_leaving_atom": 170}, {"atoms": "Ge2–H12", "group": "H", "length_ang": 1.538, "bond_order": 0.93, "charge": -0.08, "angle_from_the_leaving_atom": 78}, {"atoms": "Ge2–H13", "group": "H", "length_ang": 1.533, "bond_order": 0.94, "charge": -0.09, "angle_from_the_leaving_atom": 94}], "other_changing_bonds": [{"atoms": "Ge3–H17", "length_ang": 2.262, "bond_order": 0.13}, {"atoms": "F5–H17", "length_ang": 0.976, "bond_order": 0.65}], "other_imaginary_modes_counted_as_real_per_cm": ["6i"]}, {"point": "the products' complex", "molecules": "Ge₂H₅F₂⁻ + GeH₄ + 3 H₂O", "free_energy_at_25_C_kJ_per_mol": {"ωB97M-V": 43.0, "PBE0-D3(BJ)": 66.1, "r²SCAN-D4": 48.6, "LC-ωPBE-D3(BJ)": 53.3, "CCSD(T)": 66.0, "ωB97M-V in C-PCM": 41.6}, "energy_without_thermal_terms_by_ωB97M-V_kJ_per_mol": -19.2, "centre": "Ge2", "centre's_charge": 0.74, "centre's_neighbours": [{"atoms": "Ge2–Ge3", "group": "GeH₄, which leaves", "length_ang": 4.257, "bond_order": 0, "charge": 0.39}, {"atoms": "Ge2–Ge1", "group": "GeH₃", "length_ang": 2.433, "bond_order": 0.97, "charge": 0.23}, {"atoms": "Ge2–F4", "group": "F", "length_ang": 2.0, "bond_order": 0.36, "charge": -0.67, "hydrogen_bonds_accepted": 1}, {"atoms": "Ge2–F5", "group": "F", "length_ang": 2.025, "bond_order": 0.34, "charge": -0.68, "hydrogen_bonds_accepted": 1}, {"atoms": "Ge2–H12", "group": "H", "length_ang": 1.535, "bond_order": 0.93, "charge": -0.11}, {"atoms": "Ge2–H13", "group": "H", "length_ang": 1.536, "bond_order": 0.94, "charge": -0.1}]}], "barrier": {"at_25_C_kJ_per_mol": {"ωB97M-V": 155.6, "PBE0-D3(BJ)": 158.7, "r²SCAN-D4": 151.8, "LC-ωPBE-D3(BJ)": 172.6, "CCSD(T)": 170.3, "ωB97M-V in C-PCM": 160.4}, "range_over_the_methods_kJ_per_mol": 20.8, "that_range_as_percent_of_ωB97M-V's_barrier": 13, "by_ωB97M-V_it_runs": "from the separate reactants to saddle 1", "its_parts_by_ωB97M-V_kJ_per_mol": {"energy_in_a_vacuum": 63.7, "the_continuum": 36.0, "zero_point_energy": 2.0, "thermal_enthalpy": 1.6, "minus_T_times_entropy": 52.3}, "the_same_rise_by_the_structures'_B3LYP-D4_kJ_per_mol": 173.3}, "rates": [{"celsius": 25, "barrier_by_ωB97M-V_kJ_per_mol": 155.6, "log10_of_the_rate_per_second_with_1_mol_per_L_of_etchant": {"ωB97M-V": -14.5, "PBE0-D3(BJ)": -15.0, "r²SCAN-D4": -13.8, "LC-ωPBE-D3(BJ)": -17.4, "CCSD(T)": -17.0, "ωB97M-V in C-PCM": -15.3}, "log10_of_the_dilute_rate_constant_from_the_separate_reactants_by_ωB97M-V_L_per_mol_s": -14.5}, {"celsius": 80, "barrier_by_ωB97M-V_kJ_per_mol": 165.1, "log10_of_the_rate_per_second_with_1_mol_per_L_of_etchant": {"ωB97M-V": -11.5, "PBE0-D3(BJ)": -12.0, "r²SCAN-D4": -11.0, "LC-ωPBE-D3(BJ)": -14.1, "CCSD(T)": -13.7, "ωB97M-V in C-PCM": -12.3}}], "net_reaction": {"about": "That bond's reaction with the neutral reagent, between separate molecules in the continuum with no explicit water, each at 1 mol/L but for water, which is pure. Against eight measured equilibria, ωB97M-V's net reactions are 28 kJ/mol (109%) too favourable for the four in which HF replaces a borate's OH, and 6 (47%) off on average for the rest. Against the NBS tables (Wagman et al., J. Phys. Chem. Ref. Data 11, Suppl. 2, 1982), ωB97M-V in SMD hydrates a lone HF 14 kJ/mol (43%) too weakly, and a water 4 kJ/mol (16%) too strongly, which by itself makes the side with HF too high.", "smiles": "F + [GeH3][GeH2][GeH3] >> [F][GeH2][GeH3] + [GeH4]", "free_energy_at_25_C_kJ_per_mol": {"ωB97M-V": -25.9, "PBE0-D3(BJ)": -11.1, "r²SCAN-D4": -23.6, "LC-ωPBE-D3(BJ)": -20.6, "CCSD(T)": -14.6, "ωB97M-V in C-PCM": -20.6}, "energy_without_thermal_terms_by_ωB97M-V_kJ_per_mol": -13.9}, "other_saddles_or_held_points": {"about": "These are the structures' own B3LYP-D4 energies, with no thermal terms, above the reactants' complex. None is on the paths above.", "list": [{"between": ["the reactants' complex", "an intermediate with the bond broken and a new group on the centre"], "is_a_saddle": true, "energy_kJ_per_mol": 147.1, "changing_bonds_ang": ["Ge–Ge 4.19", "Ge–F 1.84", "Ge–O 3.36"]}, {"between": ["the products' complex", "an intermediate with the bond broken and a new group on the centre"], "is_a_saddle": true, "energy_kJ_per_mol": 170.3, "changing_bonds_ang": ["Ge–H 3.55", "F–H 0.94"]}]}, "starts_in_the_search": 9574, "series": ["Ge–GeH₃, with H or GeH₃ on the centre, in which what changes is the number of GeH₃ groups on the centre", "Ge(GeH₃)–GeH₃, with H or OH on the centre, in which what changes is the number of OH groups on the centre", "Ge(GeH₃)–GeH₃, with H or F on the centre, in which what changes is the number of F groups on the centre", "MH₂ with two M′H₃ groups, one of which leaves, in which what changes is the elements M and M′", "GeH₂(GeH₃)–GeH₃ with each etchant"], "structures_ang": {"the separate cluster": ["Ge 0.078 -1.775 1.013", "Ge -0.942 0.286 0.205", "Ge 0.616 1.564 -1.163", "H 1.325 -1.458 1.865", "H -0.905 -2.591 1.881", "H 0.518 -2.656 -0.175", "H -2.202 -0.053 -0.624", "H -1.400 1.145 1.406", "H -0.028 2.865 -1.689", "H 1.074 0.728 -2.376", "H 1.867 1.945 -0.344"], "the reactants' complex": ["Ge -1.778 0.708 0.625", "Ge -0.219 2.496 0.074", "Ge 1.563 2.643 1.727", "F 1.154 -2.923 0.959", "F -0.899 -3.759 0.405", "O -1.842 -2.603 -1.887", "O 1.901 -0.839 -0.480", "O 0.001 -0.562 -2.433", "H -2.784 0.462 -0.518", "H -1.030 -0.607 0.910", "H -2.575 1.091 1.891", "H -0.981 3.841 0.025", "H 0.391 2.270 -1.328", "H 2.362 1.322 1.778", "H 0.976 2.895 3.131", "H 2.551 3.784 1.403", "H 0.103 -3.351 0.680", "H -1.211 -1.872 -2.072", "H -1.510 -3.013 -1.060", "H 1.624 -1.602 0.089", "H 1.909 -0.073 0.114", "H -0.392 0.316 -2.313", "H 0.686 -0.625 -1.719"], "saddle 1": ["Ge 1.721 -0.200 0.691", "Ge 0.327 -1.631 -0.695", "Ge 0.491 0.268 -2.865", "F 0.393 -3.157 0.573", "F -1.667 1.192 -0.679", "O -0.600 3.633 0.477", "O -1.140 -2.400 2.674", "O -1.610 0.338 2.119", "H 1.133 1.219 0.785", "H 3.118 -0.104 0.045", "H 1.874 -0.776 2.115", "H 0.958 -2.479 -1.812", "H -1.205 -1.601 -0.642", "H 2.051 0.299 -3.048", "H 0.139 1.757 -3.247", "H 0.050 -0.479 -4.176", "H -0.989 0.751 -1.224", "H 0.252 3.351 0.844", "H -0.951 2.828 0.057", "H -0.574 -2.719 1.936", "H -1.298 -1.455 2.464", "H -1.631 0.533 1.165", "H -0.841 0.832 2.443"], "the products' complex": ["Ge 0.224 1.371 0.488", "Ge 0.642 -0.543 -0.954", "Ge -2.754 1.439 -2.584", "F -1.247 -1.185 -0.810", "F 2.588 0.010 -1.045", "O 1.310 -1.950 2.728", "O -1.359 -1.620 1.808", "O 3.454 -0.675 1.361", "H -1.273 1.539 0.819", "H 0.999 1.233 1.814", "H 0.713 2.661 -0.207", "H 1.107 -1.903 -0.414", "H 0.514 -0.402 -2.478", "H -1.342 1.958 -2.274", "H -2.662 0.155 -3.426", "H -3.501 1.150 -1.272", "H -3.526 2.510 -3.380", "H 0.433 -1.771 2.326", "H 1.970 -1.469 2.184", "H -1.709 -0.803 2.193", "H -1.398 -1.470 0.831", "H 3.184 -0.383 0.453", "H 3.631 0.148 1.841"]}, "run_times": ["search by a learned potential (OrbMol-v2) plus a model of solvation, 3 runs (11 to 23 atoms): 83 to 1,294 s each on 16 vCPUs (AMD EPYC).", "convergence of saddles, with the descents to their ends, by B3LYP-D4 in C-PCM water, in PySCF, 5 runs (23 atoms): 577 to 2,534 s each on 8 vCPUs (AMD EPYC).", "relaxation of the lowest candidates by B3LYP-D4 in C-PCM water, in PySCF, 2 runs (23 atoms): 452 to 796 s each on 8 vCPUs (AMD EPYC).", "vibrations by B3LYP-D4 in C-PCM water, in PySCF, 3 runs (23 atoms): 565 to 719 s each on 16 vCPUs (AMD EPYC).", "relaxation of the lowest candidates by B3LYP-D4 in C-PCM water, in PySCF, 5 runs (2 to 12 atoms): 12 to 105 s each on 4 vCPUs (AMD EPYC).", "vibrations by B3LYP-D4 in C-PCM water, in PySCF, 5 runs (2 to 12 atoms): 7 to 227 s each on 4 vCPUs (AMD EPYC).", "search by a learned potential (OrbMol-v2) plus a model of solvation, 3 runs (2 to 8 atoms): 11 to 151 s each on 4 vCPUs (AMD EPYC).", "def2-TZVPD single points in PySCF, in four functionals in SMD water, and in ωB97M-V also in C-PCM and a vacuum, 8 runs (2 to 23 atoms): 11 to 773 s each on 4 vCPUs (AMD EPYC, Intel Xeon)."]}